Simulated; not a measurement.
{"formula": "Pd3PtCu12", "space_group": "P4/mmm", "property": "relaxed structure and formation energy", "method": {"name": "r²SCAN", "program": "dft", "known_error": "On alloys and other crystals with few anions or none in our tests, it missed measured formation enthalpies by 0.05 eV per atom and volumes by 1.5% on average. Its competing phases and elements may have used any of our builds. Put on one zero, their energies agreed within 0.13 meV per atom in nine of ten, but about one magnetic run in fifty ended in another state."}, "notes": ["A learned potential took the relaxation's first steps, and DFT finished it. No distortion of lower symmetry was looked for, except any that an order of spins or orbitals brings, so the crystal may be unstable against one.", "The values with spin–orbit coupling rest on a further run, with no atom moved. All the others leave it out.", "The hull is built from a list of measured and predicted phases of these elements, in the same method. Most of those were relaxed by a learned potential and then loosely by DFT, which in a few left the potential's cell as it was.", "In our tests the cohesive energies of 22 transition metals missed by 0.4 eV per atom on average, and a compound carries its elements' errors in proportion.", "The states at the Fermi level are averaged over about 0.1 eV.", "A label such as Pd1 counts that element's sites, in the structure's order.", "The formation energy is relative to fcc Pd (ferromagnetic in r²SCAN, unlike the real metal; the moments lower that metal by about 10 meV per Pd atom), fcc Pt and fcc Cu.", "Our list of phases has no other structure of this formula, so none was compared."], "values": {"formation_energy_eV_per_atom": -0.113, "energy_above_hull_meV_per_atom": 3, "cohesive_energy_eV_per_atom": 4.16, "band_gap_eV": 0.0, "states_at_fermi_level_per_eV_per_atom": 0.39, "unenhanced_sommerfeld_coefficient_mJ_per_K2_per_mol_of_atoms": 0.92, "density_g_per_cm3": 10.68, "volume_Å3_per_atom": 12.41, "magnetic_order": "none", "formation_energy_with_spin_orbit_eV_per_atom": -0.11, "band_gap_with_spin_orbit_eV": 0.0, "states_at_fermi_level_with_spin_orbit_per_eV_per_atom": 0.39, "dimensions_of_bonding": 3, "is_polar": false, "nearest_neighbours_Å": {"Cu–Cu": 2.59, "Pd–Cu": 2.6, "Pt–Cu": 2.6}, "neighbours": {"Pd1 and Pd2": "12 Cu at 2.60 Å [cuboctahedron]", "Pt": "12 Cu at 2.60 Å [cuboctahedron]", "Cu1, Cu3 and Cu4": "8 Cu at 2.59 to 2.60 Å and 4 Pd at 2.60 Å [cuboctahedron]", "Cu2": "4 Pt at 2.60 Å and 8 Cu at 2.60 Å [cuboctahedron]", "Cu5": "2 Pd at 2.60 Å, 8 Cu at 2.60 Å and 2 Pt at 2.60 Å [cuboctahedron]"}, "shortest_distances_of_other_pairs_Å": {"Pd–Pd": 3.66, "Pd–Pt": 3.68, "Pt–Pt": 3.68}, "lowest_mixture_of_other_formulas": [{"formula": "PdCu3", "space_group": "P4/mmm", "share_of_atoms": 0.75, "formation_energy_eV_per_atom": -0.102, "structure_is_from": "the Materials Project"}, {"formula": "PtCu3", "space_group": "P4/mmm", "share_of_atoms": 0.25, "formation_energy_eV_per_atom": -0.16, "structure_is_by_analogy": true}], "energy_above_that_mixture_meV_per_atom": 3}, "structure": {"cell": {"a": 3.678, "c": 14.682}, "sites": [["Pd", "1a", 0, 0, 0], ["Pd", "2g", 0, 0, 0.2496], ["Pt", "1b", 0, 0, 0.5], ["Cu", "1c", 0.5, 0.5, 0], ["Cu", "1d", 0.5, 0.5, 0.5], ["Cu", "2h", 0.5, 0.5, 0.2495], ["Cu", "4i", 0, 0.5, 0.1248], ["Cu", "4i", 0, 0.5, 0.3746]], "relaxed_in": "r²SCAN", "before_relaxation": {"source": "a calculated one from the Alexandria database", "space_group": "P4/mmm", "cell": {"a": 3.718, "c": 14.832}, "sites": [["Pd", "1a", 0, 0, 0], ["Pd", "2g", 0, 0, 0.2498], ["Pt", "1b", 0, 0, 0.5], ["Cu", "1c", 0.5, 0.5, 0], ["Cu", "1d", 0.5, 0.5, 0.5], ["Cu", "2h", 0.5, 0.5, 0.2498], ["Cu", "4i", 0, 0.5, 0.1249], ["Cu", "4i", 0, 0.5, 0.3749]]}}, "notes_on_the_results": {"notes": ["The relaxed crystal is itself among the listed phases, one from Alexandria.", "No lower state came from starting with parallel spins."]}, "run_times": {"relaxation_and_ground_state": ["The learned potential PET-MAD, first guess at the structure, which DFT may not use (16 atoms): 10 s on 4 vCPUs (Intel Xeon).", "r²SCAN single point, 4 runs (16 atoms): from 22 s (50 k-points, spin-polarised) to 50 s (196 k-points, spin-polarised, light settings) on 4 vCPUs (Intel Xeon), summing to 2.3 min.", "r²SCAN single point (16 atoms, 1,014 k-points): 39 s on 16 vCPUs (Intel Xeon).", "r²SCAN relaxation (16 atoms, 196 k-points, 4 steps): 15 s on 16 vCPUs (Intel Xeon).", "r²SCAN single point with band energies (16 atoms, 256 k-points, bands at 123 k-points): 25 s on 16 vCPUs (Intel Xeon).", "r²SCAN single point with density of states (16 atoms, 98 k-points, 784-point k-mesh for the density of states): 7 s on 16 vCPUs (AMD EPYC).", "r²SCAN+SOC single point with density of states (16 atoms, 98 k-points, 784-point k-mesh for the density of states): 30 s on 16 vCPUs (AMD EPYC).", "Together these used 41 vCPU-minutes."]}}